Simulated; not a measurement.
{"formula": "Ag2InAlSe4", "space_group": "I-4", "property": "Seebeck coefficient against doping and temperature", "of": {"carriers": "holes"}, "method": {"name": "Boltzmann equation at a constant relaxation time, on r²SCAN's bands with spin–orbit coupling and without rVV10", "program": "The DFT code and BoltzTraP2 26.3.1"}, "notes": ["BoltzTraP2 interpolated the bands from 298 k-points that symmetry leaves distinct, and misses further points near the edges by about 3 meV.", "Each mass is that of one parabolic band with as many holes and the same conductivity or Seebeck coefficient.", "The values without an axis are for grains of all orientations side by side.", "While one sign of carrier conducts, the coefficient depends on how the relaxation time changes with energy, and not on its length. The second set of values has scattering in proportion to the density of states, which in doped crystals missed measurements by more, nearly always falling short, and sometimes had the wrong sign.", "Doping only moves the Fermi level in the static crystal's bands, which is crude at 10²¹ per cm³. Phonon drag and polarons are left out, and whether the crystal can be so doped or so heated isn't calculated.", "The remaining notes are on the crystal's structure and ground state.", "r²SCAN+rVV10 puts Cu's and Ag's filled d levels too high, so such a compound's gap is typically 0.6 to 1.1 eV too narrow, and can close."], "caution": "Some of these results are doubtful; see the notes after them.", "values": {"net_doping_per_cm3": [1e+18, 1e+19, 1e+20, 1e+21], "seebeck_coefficient_microvolt_per_K": {"300 K": [540, 347, 187, 87], "600 K": [691, 493, 303, 142], "900 K": [672, 557, 362, 179]}, "seebeck_coefficient_with_scattering_by_density_of_states_microvolt_per_K": {"300 K": [421, 229, 79, 11], "600 K": [562, 366, 181, 55], "900 K": [-438, 405, 258, 103]}, "seebeck_coefficient_by_axis_microvolt_per_K": {"a": {"300 K": [561, 367, 197, 89], "600 K": [700, 502, 310, 145], "900 K": [678, 563, 367, 182]}, "c": {"300 K": [510, 319, 169, 83], "600 K": [674, 477, 290, 136], "900 K": [661, 547, 352, 172]}}, "conductivity_over_relaxation_time_1e18_per_ohm_m_s": {"300 K": [0.031, 0.3, 2.7, 20], "600 K": [0.022, 0.21, 2.1, 17], "900 K": [0.018, 0.17, 1.6, 14]}, "conductivity_over_relaxation_time_by_axis_1e18_per_ohm_m_s": {"a": {"300 K": [0.026, 0.26, 2.5, 20], "600 K": [0.021, 0.21, 2.0, 17], "900 K": [0.018, 0.17, 1.6, 15]}, "c": {"300 K": [0.039, 0.37, 3.0, 20], "600 K": [0.023, 0.23, 2.1, 16], "900 K": [0.018, 0.16, 1.6, 13]}}, "undoped_seebeck_coefficient_microvolt_per_K": {"600 K": -678, "900 K": -462}, "undoped_seebeck_coefficient_with_scattering_by_density_of_states_microvolt_per_K": {"600 K": -841, "900 K": -540}, "undoped_seebeck_coefficient_by_axis_microvolt_per_K": {"a": {"600 K": -683, "900 K": -461}, "c": {"600 K": -670, "900 K": -464}}, "undoped_conductivity_over_relaxation_time_1e18_per_ohm_m_s": {"600 K": 0.00024, "900 K": 0.014}, "undoped_conductivity_over_relaxation_time_by_axis_1e18_per_ohm_m_s": {"a": {"600 K": 0.00024, "900 K": 0.014}, "c": {"600 K": 0.00024, "900 K": 0.014}}, "undoped_carriers_of_each_sign_per_cm3": {"600 K": 1200000000000000.0, "900 K": 7.5e+16}, "fermi_level_below_the_valence_band_top_eV": {"300 K": [-0.09, -0.03, 0.05, 0.16], "600 K": [-0.26, -0.14, -0.02, 0.13], "900 K": [-0.47, -0.29, -0.11, 0.09]}, "conductivity_mass_in_electron_masses": {"300 K": [0.92, 0.94, 1.1, 1.4], "600 K": [1.3, 1.3, 1.4, 1.7], "900 K": [1.7, 1.7, 1.7, 2.0]}, "seebeck_mass_in_electron_masses": {"300 K": [1.4, 1.5, 1.8, 3.1], "600 K": [2.3, 2.3, 2.4, 2.8], "900 K": [2.6, 2.6, 2.6, 2.7]}, "highest_power_factor_over_relaxation_time_1e10_W_per_m_K2_s": {"300 K": 15, "600 K": 34, "900 K": 45}, "doping_at_that_power_factor_per_cm3": {"300 K": 9e+20, "600 K": 9e+20, "900 K": 1e+21}, "seebeck_coefficient_at_that_power_factor_microvolt_per_K": {"300 K": 90, "600 K": 152, "900 K": 179}, "with_a_coefficient_of_at_least_100_microvolt_per_K": {"highest_power_factor_over_relaxation_time_1e10_W_per_m_K2_s": {"300 K": 15}, "doping_at_that_power_factor_per_cm3": {"300 K": 7e+20}, "seebeck_coefficient_at_that_power_factor_microvolt_per_K": {"300 K": 101}}, "gap_of_these_bands_eV": 1.03}, "structure": {"cell": {"a": 6.051, "c": 11.316}, "sites": [["Ag", "2a", 0, 0, 0], ["Ag", "2c", 0, 0.5, 0.25], ["In", "2b", 0, 0, 0.5], ["Al", "2d", 0, 0.5, 0.75], ["Se", "8g", 0.2292, 0.2652, 0.632]], "relaxed_in": "r²SCAN+rVV10", "starting_structure": "a calculated one from the Materials Project"}, "ground_state": {"method": "r²SCAN+rVV10", "program": "dft", "energy_above_hull_meV_per_atom": 1, "magnetic_order": "none"}, "notes_on_the_results": {"notes": ["The undoped crystal's own electrons and holes change the coefficient by 10 μV/K or more up to 10¹⁸ per cm³ at 900 K, and the second set's often at heavier doping and lower temperature too. Those values hang on the gap, and on giving electrons and holes the same relaxation time. r²SCAN usually makes a gap too narrow. HSE06 gives these bands a gap of 1.57 eV.", "The bands have a gap of 1.03 eV, against a gap of 1.07 eV without spin–orbit coupling.", "Within 0.3 eV of their top, the valence bands have maxima at Γ (one valley), at Γ (one valley, 0.15 eV lower), at a point near k = (0.54, 0, 0.01) (4 valleys, with one spin, 0.18 eV lower) and at a point near k = (0.56, 0, 0) (4 valleys, with one spin, 0.20 eV lower). Here k is in the reciprocal axes of the conventional cell. Valleys with a barrier of under 15 meV between them count as one. Where the coupling parts the spins, a valley that is named for a point may lie beside it.", "The undoped values hang on the gap, and the coefficient above all on the assumption that electrons and holes have the same relaxation time. At 600 and 900 K they hold only for a perfect crystal, since a real one's defects can outnumber so few carriers. At 600 K the coefficient can be tens of μV/K off, since the sums count no state over 18 kT from the Fermi level. At 300 K the gap is too wide for the sums to give them.", "The highest power factor is sought among the dopings of 10¹⁷ to 10²¹ per cm³ that give the coefficient the carriers' own sign, and leave the Fermi level within 0.5 eV of the gap. At 900 K it is still rising at one of those limits. At 300 K its coefficient is under 100 μV/K in size, so the carriers' own conduction of heat would leave a poor thermoelectric."], "on_the_method": {"known_error": "In our only tests with gaps over 1 eV in r²SCAN, on three oxides and TiCoSb, whose gaps reach 2.2 eV, it fell short of all 14 measured coefficients, typically by a third."}}, "run_times": {"this_property": ["r²SCAN single point, 2 runs (8 atoms): 12 s (200 k-points) and 14 s (4×4×4 k-mesh) on 4 vCPUs.", "r²SCAN single point with band energies, 2 runs (8 atoms, 4×4×4 k-mesh): 11 s (bands at 62 k-points) and 13 s (bands at 3 k-points) on 4 vCPUs.", "r²SCAN+SOC single point with band energies, 4 runs (8 atoms, 4×4×4 k-mesh): from 13 s (bands at 21 k-points) to 49 s (bands at 149 k-points) on 16 vCPUs (AMD EPYC), summing to 2.1 min.", "BoltzTraP2, band interpolation and Boltzmann transport (8 atoms, 10 bands, 298 irreducible k-points): 15 s on 4 vCPUs (AMD EPYC).", "BoltzTraP2, band interpolation and search for valleys (8 atoms, 10 bands, 298 irreducible k-points): 13 s on 4 vCPUs (AMD EPYC).", "Together these used 39 vCPU-minutes."]}}